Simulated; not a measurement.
{"formula": "TaVRu2", "space_group": "P4/mmm", "property": "electric field gradients and quadrupole couplings", "method": {"name": "r²SCAN", "program": "dft", "known_error": "In our tests on 74 crystals, 83 quadrupole couplings of various elements lay typically 10% from the measured ones, and within 25% four times in five, though small ones can be far off."}, "notes": ["The gradients are for atoms at rest. Vzz is the tensor's principal value of largest size. A coupling is the size of eQVzz/h, for the isotope's tabulated quadrupole moment Q (Stone, IAEA, INDC(NDS)-0833, 2021).", "Spin–orbit coupling is left out, which can move the gradients at and beside Ta. In our tests it moved some heavy elements' by next to nothing, and Bi's in Bi₂Se₃ by over half."], "caution": "Some of these results are doubtful; see the notes after them.", "values": {"sites": {"Ta": {"Vzz_1e21_V_per_m2": 0.24, "asymmetry": 0.0, "isotope": "181Ta", "quadrupole_coupling_size_MHz": 18.7, "highest_NQR_line_MHz": 4.01}, "V": {"Vzz_1e21_V_per_m2": 1.07, "asymmetry": 0.0, "Vzz_axis": "along c", "isotope": "51V", "quadrupole_coupling_size_MHz": 1.34, "highest_NQR_line_MHz": 0.288}, "Ru": {"Vzz_1e21_V_per_m2": -1.68, "asymmetry": 0.0, "isotope": "101Ru", "quadrupole_coupling_size_MHz": 18.7, "highest_NQR_line_MHz": 5.61}}}, "structure": {"cell": {"a": 2.941, "c": 6.721}, "sites": [["Ta", "1a", 0, 0, 0], ["V", "1b", 0, 0, 0.5], ["Ru", "2h", 0.5, 0.5, 0.2821]], "relaxed_in": "r²SCAN", "starting_structure": "a calculated one from the Alexandria database"}, "ground_state": {"method": "r²SCAN", "program": "dft", "energy_above_hull_meV_per_atom": 62, "magnetic_order": "none"}, "notes_on_the_results": {"notes": ["By Löwdin's projections, V's d orbitals hold 3.80 electrons, and dxy + dx²−y² − (dxz + dyz)/2 − dz² is +0.07, with z along the axis of Vzz. These counts move charge from anions to cations, so they compare only between sites with like neighbours, and to about 0.03 electron. A positive imbalance makes Vzz more positive, but uneven p orbitals, which aren't counted, often outweigh it.", "At Ta and Ru, a coarser mesh of k-points may change the gradient by up to a quarter, or by 0.04 × 10²¹ V/m² where it is small.", "The remaining notes are on the crystal's structure and ground state.", "Another structure of this formula, one built by analogy with a form of TaMnRu₂, in space group Fm-3m, lies 16 meV per atom below the crystal."]}, "run_times": {"this_property": ["r²SCAN single point with electric field gradients (4 atoms, 17,248 k-points): 16 s on 16 vCPUs (AMD EPYC).", "r²SCAN single point with electric field gradients (4 atoms, 6,776 k-points): 23 s on 4 vCPUs (AMD EPYC).", "r²SCAN single point (4 atoms, 3,584 k-points): 20 s on 4 vCPUs (AMD EPYC).", "Together these used 7.1 vCPU-minutes."]}}